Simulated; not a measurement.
{"formula": "Ag2InAlSe4", "space_group": "I-4", "property": "point defect", "of": {"defect": "Se vacancy"}, "method": {"name": "DD-RSH-CAM supercell at one k-point, with the atoms held where r²SCAN+rVV10 left them after a search in PBEsol, and corrected for its size", "program": "VASP 6.6.1, with our DFT code for the band gap and the permittivities, and pydefect 0.10.1 for the correction", "known_error": "Seven anion vacancies' levels were 0.2 eV from measured ones on average."}, "notes": ["Charges from +2 to −2 were calculated, in a supercell of 48 atoms whose images lie 11.1 Å apart. There, at one mean-value k-point, away from Γ, VASP relaxed 13 defect structures with PBEsol, and then, with r²SCAN+rVV10, the best at each charge that the defect held. A relaxation stops, often at its first step in the second functional, once it is predicted to gain under 4 meV more in the first or 8 meV in the second, and that gain is counted. One that runs out of steps may have up to 50 meV left. The size correction (after Kumagai and Oba) uses a static permittivity of 9.6 to 9.7 by axis.", "Only the nearest neighbours are listed, so longer bonds may be left out.", "The remaining notes are on the crystal's structure and ground state.", "r²SCAN+rVV10 puts Cu's and Ag's filled d levels too high, so such a compound's gap is typically 0.6 to 1.1 eV too narrow, and can close."], "caution": "Some of these results are doubtful; see the notes after them.", "values": {"host_band_gap_eV": 2.1, "stable_charges": [2, 0, -1], "transition_levels": [{"charges": "+2/0", "above_valence_band_eV": 0.94, "below_conduction_band_eV": 1.17}, {"charges": "0/-1", "above_valence_band_eV": 1.99, "below_conduction_band_eV": 0.11}]}, "structure": {"cell": {"a": 6.051, "c": 11.316}, "sites": [["Ag", "2a", 0, 0, 0], ["Ag", "2c", 0, 0.5, 0.25], ["In", "2b", 0, 0, 0.5], ["Al", "2d", 0, 0.5, 0.75], ["Se", "8g", 0.2292, 0.2652, 0.632]], "relaxed_in": "r²SCAN+rVV10", "starting_structure": "a calculated one from the Materials Project"}, "ground_state": {"method": "r²SCAN+rVV10", "program": "our DFT code", "energy_above_hull_meV_per_atom": 1, "magnetic_order": "none"}, "notes_on_the_results": {"notes": ["VASP then ran DD-RSH-CAM on six of the defect's structures and on the perfect cell, with the atoms held. Those are the states that were stable in r²SCAN or might become so, and the hybrid hasn't tested any other charge. The valence-band top is the perfect cell's highest level, moved by r²SCAN's step from its k-point to the true top, and the gap of 2.1 eV is DD-RSH-CAM's by our DFT code. DD-RSH-CAM's share of exact exchange falls from 100% at short range to 14% at long range, which is the inverse of the crystal's electronic permittivity, and is half way between at 0.4 Å.", "As the Fermi level rises through the gap, the defect's charge goes from +2 to 0, then −1. (+2/0) lies 0.94 eV above the valence-band top and 1.17 eV below the conduction-band bottom. It takes more than one electron at once (negative U), and there the charge +1 lies 0.78 eV higher. (0/−1) lies 1.99 eV above the valence-band top and 0.11 eV below the conduction-band bottom.", "Counting from the valence-band top, the study from r²SCAN+rVV10's energies, in HSE06's gap of 1.6 eV, has (+2/0) at 0.40 eV; (0/−1) at 1.50 eV. That puts (+2/0) 1.21 eV and (0/−1) 0.11 eV below HSE06's conduction-band bottom.", "At a charge of +2, one In atom nearby moves 1.0 Å away from the site, and then has 3 Se at 2.52 to 2.56 Å. At a charge of 0, one Ag atom nearby moves 1.1 Å towards the site, and then has 1 Ag at 2.76 Å, 3 Se at 2.87 to 3.01 Å, 1 In at 2.90 Å and 1 Al at 3.13 Å, while one other Ag atom moves 0.8 Å towards the site. At a charge of −1, with one unpaired electron and 40% of the atoms' spin on one In and one Al, one Ag atom nearby moves 1.3 Å towards the site, and then has 1 Ag at 2.71 Å, 1 Al at 2.78 Å, 2 Se at 2.82 to 2.90 Å and 1 In at 2.92 Å, while one other Ag atom moves 1.1 Å towards the site.", "The level (0/−1) lies so near the conduction-band bottom that the charge −1 may not be stable."]}, "run_times": {"this_property": ["Our DFT code, r²SCAN DFPT permittivity and Born charges with their ground state (8 atoms, 5×5×5 k-mesh, 8×8×8 k-mesh for the density and further k-points of its own for the field's response): 79 s on 16 vCPUs (AMD EPYC).", "Our DFT code, RPA@r²SCAN dielectric matrix at one q-point with its ground state (8 atoms, 4 k-points, 864 empty bands, 150 eV screening cutoff): 24 s on 16 vCPUs (AMD EPYC).", "Our DFT code, DD-RSH-CAM single point (8 atoms, 75 k-points): 62 s on 16 vCPUs (AMD EPYC).", "Our DFT code, DD-RSH-CAM's screened stand-in single point with band energies (8 atoms, 75 k-points, bands at 2 k-points): 95 s on 16 vCPUs (AMD EPYC).", "Our DFT code, r²SCAN single point, 2 runs (8 atoms): 12 s (200 k-points) and 14 s (4×4×4 k-mesh) on 4 vCPUs.", "Our DFT code, r²SCAN single point with band energies, 3 runs (8 atoms): from 7 s (5×5×5 k-mesh, bands at 4 k-points) to 13 s (4×4×4 k-mesh, bands at 3 k-points) on 4 vCPUs, summing to 31 s.", "Our DFT code, HSE06 single point with band energies (8 atoms, 75 k-points, bands at 2 k-points): 43 s on 16 vCPUs (AMD EPYC).", "Our DFT code, r²SCAN DFPT Γ-point phonons, permittivity and Born charges with their ground state (8 atoms, 5×5×5 k-mesh, 8×8×8 k-mesh for the density and further k-points of its own for the field's response): 3.4 min on 4 vCPUs (AMD EPYC).", "pydefect, finite-size charge corrections, 22 runs: 2 to 5 s each on 4 vCPUs, summing to 56 s.", "Its runs, timed or not, include those on the perfect crystal, and the semilocal search for the defect's structures."]}}